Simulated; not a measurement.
{"formula": "La2Cu3Zn2", "space_group": "C2/m", "property": "optical response and colour of a metal", "method": {"name": "r²SCAN", "program": "dft", "known_error": "In our tests on 21 metals, its reflectance near 633 nm missed the measured one by 4 percentage points in the median, but by 19 to 28 in copper, TiN and AuAl₂, and in an earlier test by 38 in VN."}, "notes": ["The spectrum is that of independent particles, without local fields or spin–orbit coupling. The free electrons' damping isn't calculated, but taken as 0.1 eV. The transitions between bands are smeared by 0.1 eV, and their lifetimes, which would smooth peaks and dips, are left out.", "A reflectance is a flat surface's at normal incidence, and the colour is that of its mirror reflection in daylight. They and ε are means over polarisations. The film is free-standing and has that mean ε, and the sunlight is AM1.5G. The sphere is far smaller than the wavelength, and a value for a range is a mean over photon energy.", "r²SCAN puts the filled d bands of Cu too high, so any transitions from them begin too low, in a true metal by some tenths of an eV. r²SCAN misplaces the f levels of La, so the transitions from or to them are unreliable.", "The lowest plasmon is taken as the first energy at which ε₁ rises through zero with an ε₂ under 2, or under 5 if that zero is sharp. The strongest peak of energy loss can lie far higher. Over 8 eV ε₁ often grazes zero, so the plasmon can be many eV wide, and another zero could have counted. Its energy hasn't been tested against measurement."], "values": {"unscreened_plasma_energy_of_free_electrons_eV": 3.37, "least_unscreened_plasma_energy_over_polarisations_eV": 2.77, "polarisation_of_plasmon_and_onset": "in the direction in which the crystal conducts best", "lowest_plasmon_eV": 11.83, "interband_onset_eV": null, "reflectance_percent": {"450 nm": 54, "550 nm": 60, "633 nm": 63, "650 nm": 63}, "permittivity_at_633_nm": {"ε1": -8.6, "ε2": 15}, "interband_ε2": {"0.5 eV": 103, "0.75 eV": 63, "1 eV": 43, "1.25 eV": 32, "1.5 eV": 23, "2 eV": 15, "3 eV": 7.7, "5 eV": 6.4}, "plasmonic_quality_−ε1/ε2_at_633_nm": 0.57, "colour_CIELAB": {"L*": 82, "a*": 0, "b*": 5, "C*": 5}, "sunlight_absorbed_by_an_opaque_piece_percent": 35, "daylight_through_a_10_nm_film_percent": 31, "width_of_hyperbolic_range_eV": 0.0, "absorption_of_a_small_sphere_in_water_um2_per_um3": {"400 to 700 nm": 24, "700 to 1350 nm": 4.7}, "mean_interband_ε2_from_800_to_2500_nm": 49}, "structure": {"cell": {"a": 10.579, "b": 4.279, "c": 6.849, "beta": 110.59}, "sites": [["La", "4i", 0.3249, 0, 0.2816], ["Cu", "2a", 0, 0, 0], ["Cu", "4i", 0.0534, 0, 0.3702], ["Zn", "4i", 0.4072, 0, 0.8173]], "relaxed_in": "r²SCAN", "starting_structure": "a calculated one from the Alexandria database"}, "ground_state": {"method": "r²SCAN", "program": "dft", "energy_above_hull_meV_per_atom": 55, "magnetic_order": "none"}, "notes_on_the_results": {"notes": ["The free electrons' plasma energy is 3.37 eV (4.0 along b, 3.2 nearly perpendicular to the ab plane and 2.8 at 3° from a). The plasmon is given for light polarised in the direction in which the crystal conducts best. With the transitions between bands, the lowest plasmon lies at 11.83 eV, where that polarisation's ε₁ rises through zero and ε₂, with the free electrons' part, is 0.71.", "For light polarised in the direction in which the crystal conducts best, the ε₂ of the transitions between bands is already over 1 at 0.3 eV, the lowest energy that is looked at, so no onset is given. A clear window, in which it stays under 1 just above the plasmon, is looked for only where the plasmon lies under 5 eV.", "At 633 nm, depending on the polarisation, the reflectance runs from 57 to 66%, a contrast of 9 points.", "The absorption of a small sphere of it in water has no strong, clear peak between 0.5 and 5 eV, but rises to 73 μm² per μm³ by 5 eV. The sphere's plasmon needs ε₁ near −3.5 and a small ε₂.", "From 4.55 eV to 5.06 eV, ε₁ is negative for one polarisation and positive for another, and that is the widest of several such stretches. But to count as hyperbolic it has to be larger in size than ε₂ in both, and no such range is 0.05 eV wide. Within that stretch it comes nearest at 4.68 eV, where ε is −1.7 + 5.5i at 45° from a and 0.80 + 5.6i at 24° from c.", "The remaining notes are on the crystal's structure and ground state.", "Another structure of this formula, one from Alexandria in space group Cmcm, lies 22 meV per atom below the crystal."]}, "run_times": {"this_property": ["r²SCAN single point with independent-particle optics (7 atoms, 480 k-points, 240-point k-mesh for the optics, 119 bands, k·p interpolation between the k-points): 2.0 min on 4 vCPUs (AMD EPYC)."]}}